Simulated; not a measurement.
{"formula": "Pd4Ag3", "space_group": "I4/mmm", "property": "electric field gradients and quadrupole couplings", "method": {"name": "r²SCAN", "program": "our DFT code", "known_error": "In our tests on 74 crystals, 83 quadrupole couplings of various elements lay typically 10% from the measured ones, and within 25% four times in five, though small ones can be far off."}, "notes": ["The gradients are for atoms at rest. Vzz is the tensor's principal value of largest size. A coupling is the size of eQVzz/h, for the isotope's tabulated quadrupole moment Q (Stone, IAEA, INDC(NDS)-0833, 2021). A site's number counts its element's sites in the structure's order."], "caution": "Some of these results are doubtful; see the notes after them.", "values": {"sites": {"Pd1": {"Vzz_1e21_V_per_m2": -1.84, "asymmetry": 0.0, "Vzz_axis": "along c", "isotope": "105Pd", "quadrupole_coupling_size_MHz": 29.4, "highest_NQR_line_MHz": 8.81}, "Pd2": {"Vzz_1e21_V_per_m2": -3.41, "asymmetry": 0.0, "Vzz_axis": "along c", "isotope": "105Pd", "quadrupole_coupling_size_MHz": 54.4, "highest_NQR_line_MHz": 16.3}, "Ag1": {"Vzz_1e21_V_per_m2": -1.5, "asymmetry": 0.0}, "Ag2": {"Vzz_1e21_V_per_m2": -0.37, "asymmetry": 0.0}}}, "structure": {"cell": {"a": 2.8, "c": 28.276}, "sites": [["Pd", "4e", 0, 0, 0.1409], ["Pd", "4e", 0, 0, 0.428], ["Ag", "2a", 0, 0, 0], ["Ag", "4e", 0, 0, 0.2877]], "relaxed_in": "r²SCAN", "starting_structure": "a calculated one from the Alexandria database"}, "ground_state": {"method": "r²SCAN", "program": "our DFT code", "energy_above_hull_meV_per_atom": 19, "magnetic_order": "none"}, "notes_on_the_results": {"notes": ["By Löwdin's projections, Pd1's d orbitals hold 9.41 electrons, and dxy + dx²−y² − (dxz + dyz)/2 − dz² is −0.08, with z along the axis of Vzz; Pd2's d orbitals hold 9.41 electrons, and dxy + dx²−y² − (dxz + dyz)/2 − dz² is −0.10, with z along the axis of Vzz. These counts move charge from anions to cations, so they compare only between sites with like neighbours, and to about 0.03 electron. A positive imbalance makes Vzz more positive, but uneven p orbitals, which aren't counted, often outweigh it.", "The gradient at Pd1 and Pd2 is what is left of large parts that cancel. In our repeats of gradients over 0.3 × 10²¹ V/m² that passed our other checks, our DFT code's and VASP's sizes differed by over a quarter at 3 of 36 sites of Pd and 12 of 55 of Pt.", "At Ag1 and Ag2, a coarser mesh of k-points may change the gradient by up to a quarter, or by 0.04 × 10²¹ V/m² where it is small.", "The remaining notes are on the crystal's structure and ground state.", "Another structure of this formula, one from Alexandria in space group Immm, lies 6 meV per atom below the crystal."]}, "run_times": {"this_property": ["Our DFT code, r²SCAN single point with electric field gradients (7 atoms, 3,872 k-points): 24 s on 16 vCPUs (AMD EPYC).", "Our DFT code, r²SCAN single point with electric field gradients (7 atoms, 2,048 k-points): 40 s on 4 vCPUs (AMD EPYC).", "Our DFT code, r²SCAN single point (7 atoms, 784 k-points): 34 s on 4 vCPUs (AMD EPYC).", "Together these used 11 vCPU-minutes."]}}